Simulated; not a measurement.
{"formula": "C13H19NO3", "space_group": "P2_1", "property": "Bader charges", "method": {"name": "r²SCAN+rVV10, with Bader's analysis of the density", "program": "our DFT code", "known_error": "In our tests on over 100 crystals, our DFT code's and VASP's mean charges of an element differed by 0.01 e in the median, and by about 0.3 e at most, in perchlorates, where our DFT code's match a calculation with all the electrons."}, "notes": ["Sites are numbered by element in the order of the structure's list, and are given only where an element's atoms differ by 0.05 e or more.", "A Bader charge is not an oxidation state: in a salt it's usually smaller, and in an alloy it also counts how the atoms share the space.", "Our own script averages the atoms' charges, and gives any maximum of the density on a bond between two like atoms of a non-metal or metalloid to those atoms.", "The remaining notes are on the crystal's structure and ground state.", "In a crystal of molecules, the gap in r²SCAN+rVV10 was typically 35 to 45% narrower than by G₀W₀ in our tests."], "values": {"mean_charges_e": {"C": 0.22, "H": 0.1, "O": -1.19, "N": -1.06}, "charges_of_unlike_sites_e": {"C1": 0.57, "C2": -0.05, "C3": 0.31, "C4": -0.02, "C5": -0.01, "C6": 0.52, "C7": 0.35, "C8": 0.5, "C9": 0.35, "C10": -0.05, "C11": -0.05, "C12": -0.04, "C13": 0.43, "H1": 0.62, "H2": 0.07, "H3": 0.01, "H4": 0.03, "H5": 0.05, "H6": 0.63, "H7": 0.03, "H8": 0.01, "H9": 0.02, "H10": 0.02, "H11": -0.01, "H12": 0.04, "H13": 0.03, "H14": 0.04, "H15": 0.08, "H16": 0.04, "H17": 0.04, "H18": 0.07, "H19": 0.0}, "mean_basin_volumes_Å3": {"C": 8.8, "H": 6.0, "O": 15.0, "N": 9.7}}, "structure": {"cell": {"a": 6.703, "b": 6.843, "c": 12.481, "beta": 91.95}, "sites": [["C", "2a", 0.0076, 0, 0.164], ["C", "2a", 0.0219, 0.1637, 0.3915], ["C", "2a", 0.0551, 0.215, 0.1907], ["C", "2a", 0.0949, 0.1815, 0.496], ["C", "2a", 0.1214, 0.2473, 0.3059], ["C", "2a", 0.1592, 0.5125, 0.9221], ["C", "2a", 0.1942, 0.9808, 0.7801], ["C", "2a", 0.2722, 0.284, 0.5179], ["C", "2a", 0.2827, 0.6771, 0.8759], ["C", "2a", 0.2916, 0.3574, 0.3301], ["C", "2a", 0.3692, 0.3762, 0.4347], ["C", "2a", 0.4544, 0.7515, 0.9463], ["C", "2a", 0.469, 0.8685, 0.3554], ["H", "2a", -0.0071, 0.4677, 0.0509], ["H", "2a", 0.0189, 0.1127, 0.5615], ["H", "2a", 0.0562, 0.4285, 0.766], ["H", "2a", 0.0705, 0.08, 0.7613], ["H", "2a", 0.1132, 0.5795, 0.6237], ["H", "2a", 0.1423, 0.7785, 0.0991], ["H", "2a", 0.1781, 0.2596, 0.1409], ["H", "2a", 0.2522, 0.9284, 0.7039], ["H", "2a", 0.2435, 0.3756, 0.9291], ["H", "2a", 0.3113, 0.0649, 0.822], ["H", "2a", 0.3453, 0.6204, 0.8012], ["H", "2a", 0.3696, 0.427, 0.2655], ["H", "2a", 0.3548, 0.7964, 0.402], ["H", "2a", 0.4059, 0.7963, 0.0249], ["H", "2a", 0.4363, 0.8461, 0.2704], ["H", "2a", 0.4331, 0.1369, 0.0447], ["H", "2a", 0.4693, 1.0247, 0.3731], ["H", "2a", 0.5055, 0.4579, 0.4496], ["H", "2a", 0.4737, 0.3772, 0.0899], ["O", "2a", 0.0862, 0.5682, 0.023], ["O", "2a", 0.181, 0.9023, 0.1336], ["O", "2a", 0.339, 0.2847, 0.6219], ["N", "2a", 0.1276, 0.8246, 0.849]], "relaxed_in": "r²SCAN+rVV10", "starting_structure": "a measured one from the Crystallography Open Database"}, "ground_state": {"method": "r²SCAN+rVV10", "program": "our DFT code", "energy_above_hull_meV_per_atom": 171, "magnetic_order": "none"}, "notes_on_the_results": {"notes": ["The remaining notes are on the crystal's structure and ground state.", "Its volume ends 5% smaller than in the measured structure from which it began. The calculation leaves out thermal and zero-point expansion."]}, "run_times": {"this_property": ["Our DFT code, r²SCAN+rVV10 single point with Bader charges (72 atoms, 64 k-points): 32 s on 16 vCPUs (AMD EPYC)."]}}